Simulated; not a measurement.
{"formula": "GeSiTe3", "space_group": "P-31m", "property": "phonon spectrum", "method": {"name": "harmonic phonons by finite displacements in r²SCAN+rVV10", "program": "The DFT code for the forces and phonopy 4.13 for the interpolation, with our own scripts for the force constants and sums", "known_error": "In our tests on crystals that r²SCAN makes metals without moments, the entropy at 298 K was typically 2% from the measured one and at worst 13% too low (13 crystals), the highest optical frequency at Γ, without any longitudinal shift, typically 4% and at worst 14% (14), and the zone's boundary wasn't tested."}, "notes": ["The force constants are from frozen waves at 4 distinct wavevectors, on a superlattice that is at least 13 Å across. The softest waves were calculated again with more k-points.", "The electrons are smeared by 0.15 eV, which weakens any anomaly that comes from the Fermi surface.", "The sums over the modes are given whether or not the crystal survives to each temperature, and leave out anharmonicity, thermal expansion and the electrons' part.", "The k-points can move a metal's low modes far: in our tests a denser mesh raised one by half in one metal, and made a large imaginary one real in another.", "An instability that the Fermi surface causes between the calculated wavevectors could be missed, as could a weak one to a uniform strain.", "The Debye temperature is that of a Debye spectrum with the same mean frequency, and can lie far from the usual one, which rests on the sound waves.", "The dispersion's lines are in the reciprocal axes of the conventional cell, and run from Γ up to the wave that doubles the primitive cell. A point with * is interpolated, which is least sure for the lowest branches, and can make a real mode imaginary.", "The values leave out spin–orbit coupling."], "values": {"has_imaginary_modes": false, "highest_frequency_cm-1": 472, "optical_frequencies_at_gamma_cm-1": [51, 77, 77, 77, 77, 78, 78, 81, 81, 89, 98, 98, 108, 109, 109, 117, 117, 125, 125, 144, 161, 244, 354, 354, 355, 355, 472], "frequencies_at_zone_boundary_cm-1": {"A": [20, 20, 39, 54, 68, 74, 74, 77, 77, 83, 83, 88, 93, 97, 97, 104, 104, 106, 118, 118, 133, 133, 140, 168, 247, 354, 354, 356, 356, 471], "M": [38, 42, 54, 57, 61, 69, 71, 74, 80, 82, 83, 91, 92, 93, 95, 101, 101, 111, 121, 123, 124, 137, 146, 148, 233, 350, 354, 356, 356, 471], "L": [43, 48, 55, 56, 57, 63, 66, 69, 83, 85, 86, 87, 91, 94, 98, 103, 104, 111, 117, 126, 126, 131, 144, 145, 234, 351, 353, 355, 356, 471]}, "dispersion_cm-1": {"(ζ, 0, 0)": {"ζ = 0": [0, 0, 0, 51, 77, 77, 77, 77, 78, 78, 81, 81, 89, 98, 98, 108, 109, 109, 117, 117, 125, 125, 144, 161, 244, 354, 354, 355, 355, 472], "ζ = 1/4*": [14, 32, 48, 50, 68, 69, 72, 75, 78, 82, 85, 87, 87, 93, 100, 104, 107, 110, 114, 121, 132, 135, 143, 153, 237, 353, 354, 355, 355, 472], "ζ = 1/2": [38, 42, 54, 57, 61, 69, 71, 74, 80, 82, 83, 91, 92, 93, 95, 101, 101, 111, 121, 123, 124, 137, 146, 148, 233, 350, 354, 356, 356, 471]}, "(ζ, ζ, 0)": {"ζ = 0": [0, 0, 0, 51, 77, 77, 77, 77, 78, 78, 81, 81, 89, 98, 98, 108, 109, 109, 117, 117, 125, 125, 144, 161, 244, 354, 354, 355, 355, 472], "ζ = 1/3*": [43, 43, 49, 58, 58, 67, 77, 77, 80, 80, 85, 88, 92, 92, 96, 96, 106, 112, 112, 113, 139, 139, 139, 151, 234, 352, 352, 356, 356, 471], "ζ = 1/2": [38, 42, 54, 57, 61, 69, 71, 74, 80, 82, 83, 91, 92, 93, 95, 101, 101, 111, 121, 123, 124, 137, 146, 148, 233, 350, 354, 356, 356, 471]}, "(0, 0, ζ)": {"ζ = 0": [0, 0, 0, 51, 77, 77, 77, 77, 78, 78, 81, 81, 89, 98, 98, 108, 109, 109, 117, 117, 125, 125, 144, 161, 244, 354, 354, 355, 355, 472], "ζ = 1/4*": [14, 14, 27, 52, 74, 76, 76, 77, 77, 81, 81, 84, 92, 98, 98, 107, 107, 107, 118, 118, 129, 129, 142, 165, 245, 354, 354, 356, 356, 472], "ζ = 1/2": [20, 20, 39, 54, 68, 74, 74, 77, 77, 83, 83, 88, 93, 97, 97, 104, 104, 106, 118, 118, 133, 133, 140, 168, 247, 354, 354, 356, 356, 471]}}, "density_of_states": {"bin_width_cm-1": 25, "percent_of_modes": [1, 8, 15, 26, 17, 12, 1, 0, 0, 3, 0, 0, 0, 0, 13, 0, 0, 0, 3]}, "mean_frequency_cm-1": 143, "mean_frequency_by_element_cm-1": {"Ge": 109, "Si": 323, "Te": 95}, "debye_temperature_of_the_mean_frequency_K": 275, "widest_gap_cm-1": 115, "branch_groups": [{"branches": 24, "range_cm-1": [0, 168], "kinetic_energy_percent": {"Te": 72, "Ge": 25}}, {"branches": 1, "range_cm-1": [233, 247], "kinetic_energy_percent": {"Si": 65, "Te": 29}}, {"branches": 4, "range_cm-1": [350, 356], "kinetic_energy_percent": {"Si": 88, "Te": 11}}, {"branches": 1, "range_cm-1": [471, 472], "kinetic_energy_percent": {"Si": 99}}], "zero_point_energy_meV_per_atom": 26.7, "vibrational_free_energy_meV_per_atom": {"50 K": 25, "100 K": 19, "200 K": -8, "298 K": -45, "600 K": -203, "1000 K": -472}, "vibrational_entropy_J_per_K_mol_atoms": {"50 K": 7.4, "100 K": 17.9, "200 K": 31.9, "298 K": 41.1, "600 K": 58.0, "1000 K": 70.6}, "isochoric_heat_capacity_J_per_K_mol_atoms": {"50 K": 11.8, "100 K": 18.1, "200 K": 22.2, "298 K": 23.5, "600 K": 24.6, "1000 K": 24.8}, "isochoric_specific_heat_at_298_K_J_per_g_K": 0.243, "mean_on_site_force_constant_N_per_m": {"Ge": 58, "Si": 195, "Te": 90}, "rms_displacement_along_one_axis_at_298_K_Å": {"Ge": 0.135, "Si": 0.115, "Te": 0.12}, "rms_displacement_along_one_axis_at_0_K_Å": {"Ge": 0.051, "Si": 0.052, "Te": 0.042}, "rms_displacement_by_axis_at_298_K_Å": {"Ge": {"c": 0.164, "perpendicular to c": 0.118}, "Si": {"c": 0.133, "perpendicular to c": 0.105}, "Te": {"c": 0.133, "perpendicular to c": 0.113}}}, "structure": {"cell": {"a": 6.88, "c": 7.074}, "sites": [["Ge", "2c", "1/3", "2/3", 0], ["Si", "2e", 0, 0, 0.1633], ["Te", "6k", 0.3491, 0, 0.2659]], "relaxed_in": "r²SCAN+rVV10", "starting_structure": "a calculated one from the Open Quantum Materials Database"}, "ground_state": {"method": "r²SCAN+rVV10", "program": "dft", "energy_above_hull_meV_per_atom": 10, "magnetic_order": "none"}, "notes_on_the_results": {"notes": ["The zone's boundary is listed only where a wave doubles the cell. The softest mode there has 77% of its kinetic energy on Te and 17% on Ge, and moves the atoms mostly perpendicular to c."]}, "run_times": {"this_property": ["r²SCAN+rVV10 single point, 36 runs: from 29 s (10 atoms, 432 k-points) to 2.9 min (20 atoms, 432 k-points) on 16 vCPUs (AMD EPYC), summing to 50 min.", "phonopy, phonon spectrum and thermal properties from given force constants (10 atoms): 1 s on 4 vCPUs (AMD EPYC).", "phonopy, phonon density of states from given force constants (10 atoms): 1 s on 4 vCPUs (AMD EPYC).", "phonopy, phonon dispersion from given force constants (10 atoms): 1 s on 4 vCPUs (AMD EPYC).", "Together these used 13 vCPU-hours."]}}